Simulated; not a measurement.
{"formula": "Y(CN2)F", "space_group": "P2_1/m", "property": "electric field gradients and quadrupole couplings", "method": {"name": "r²SCAN", "program": "dft", "known_error": "In our tests on 74 crystals, 83 quadrupole couplings of various elements lay typically 10% from the measured ones, and within 25% four times in five, though small ones can be far off."}, "notes": ["The gradients are for atoms at rest. Vzz is the tensor's principal value of largest size. A coupling is the size of eQVzz/h, for the isotope's tabulated quadrupole moment Q (Stone, IAEA, INDC(NDS)-0833, 2021). A site's number counts its element's sites in the structure's order.", "The remaining notes are on the crystal's structure and ground state.", "The gap in r²SCAN is typically 20 to 30% too narrow, by our tests."], "structure": {"cell": {"a": 5.421, "b": 3.504, "c": 6.452, "beta": 97.38}, "sites": [["Y", "2e", 0.1443, 0.25, 0.2687], ["C", "2e", 0.3517, 0.25, 0.8318], ["N", "2e", 0.1381, 0.25, 0.8803], ["N", "2e", 0.5595, 0.25, 0.7831], ["F", "2e", 0.8346, 0.25, 0.4867]], "relaxed_in": "r²SCAN", "starting_structure": "a calculated one from the Alexandria database"}, "values": {"sites": {"Y": {"Vzz_1e21_V_per_m2": 7.11, "asymmetry": 0.5}, "C": {"Vzz_1e21_V_per_m2": -4.2, "asymmetry": 0.19}, "N1": {"Vzz_1e21_V_per_m2": 2.36, "asymmetry": 0.45, "Vzz_axis": "towards a neighbouring C", "isotope": "14N", "quadrupole_coupling_size_MHz": 1.17, "highest_NQR_line_MHz": 1.01}, "N2": {"Vzz_1e21_V_per_m2": 0.72, "asymmetry": 0.11, "Vzz_axis": "towards a neighbouring C", "isotope": "14N", "quadrupole_coupling_size_MHz": 0.357, "highest_NQR_line_MHz": 0.278}, "F": {"Vzz_1e21_V_per_m2": -3.45, "asymmetry": 0.43}}}, "ground_state": {"method": "r²SCAN", "program": "dft", "energy_above_hull_meV_per_atom": 12, "magnetic_order": "none"}, "notes_on_the_results": {"notes": ["By Löwdin's projections, N1's p orbital along the axis of Vzz holds 1.32 electrons, and the two across it 1.43 each on average; N2's p orbital along the axis of Vzz holds 1.35 electrons, and the two across it 1.39 each on average. These counts move charge from anions to cations, so they compare only between sites with like neighbours, and to about 0.03 electron. In our tests an imbalance of under 0.2 electron followed the gradient poorly."]}, "run_times": {"this_property": ["r²SCAN single point with electric field gradients (10 atoms, 294 k-points): 10 s on 4 vCPUs (AMD EPYC).", "r²SCAN single point (10 atoms, 294 k-points): 11 s on 4 vCPUs (AMD EPYC).", "Together these used 84 vCPU-seconds."]}}